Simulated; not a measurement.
{"formula": "Ba3Zn2P4", "space_group": "C2/m", "property": "electronic permittivity and Born charges", "method": {"name": "HSE06 perturbation theory, with the ions held, on the structure from r²SCAN+rVV10", "program": "dft", "known_error": "In our tests of HSE06 on 19 crystals without moments, the electronic permittivity was typically 2% from the measured one, and at worst 35% too low."}, "notes": ["HSE06, or a U, can also open a gap in a crystal that is really a metal, and an insulator's response then doesn't apply to it.", "The indices and the reflectance, at normal incidence, hold well below the gap and above the vibrations, and the polarisability is by Clausius and Mossotti's relation. A single permittivity is a mean over directions, and the single index and the reflectance follow from the mean electronic permittivity. The principal indices are listed lowest first, and the birefringence is their spread.", "Tensors have x along a and y in the plane of a and b, and a Born tensor is that of the atom at its site's listed position, with a row for each direction of the field. An element's sites are numbered in the structure's order.", "The structure's stability wasn't tested in HSE06."], "caution": "Some of these results are doubtful; see the notes after them.", "structure": {"cell": {"a": 16.504, "b": 4.348, "c": 6.996, "beta": 113.8}, "sites": [["Ba", "2a", 0, 0, 0], ["Ba", "4i", 0.1446, 0, 0.5783], ["Zn", "4i", 0.3299, 0, 0.0416], ["P", "4i", 0.2059, 0, 0.1545], ["P", "4i", 0.4874, 0, 0.3303]], "relaxed_in": "r²SCAN+rVV10", "starting_structure": "a calculated one, made by putting other elements into a structure from the Materials Project or the Crystallography Open Database and relaxing it with the learned potential PET-OMat"}, "values": {"electronic_permittivity": 9.2, "refractive_index": 3.03, "principal_refractive_indices": [2.837, 3.099, 3.155], "birefringence": 0.318, "reflectance_below_the_gap": 0.254, "electronic_polarisability_Å3_per_formula_unit": 40.1, "electronic_permittivity_tensor": [[8.89, 0, 0.95], [0, 9.6, 0], [0.95, 0, 9.11]], "born_charges_e": [{"site": "Ba1", "mean": 3.01, "tensor": [[3.54, 0, -0.54], [0, 2.63, 0], [-1.24, 0, 2.85]]}, {"site": "Ba2", "mean": 2.58, "tensor": [[2.53, 0, 0.23], [0, 2.66, 0], [0.44, 0, 2.55]]}, {"site": "Zn", "mean": 1.81, "tensor": [[1.62, 0, 0.5], [0, 2.38, 0], [0.85, 0, 1.43]]}, {"site": "P1", "mean": -3.35, "tensor": [[-3.48, 0, -0.12], [0, -3.75, 0], [-0.36, 0, -2.82]]}, {"site": "P2", "mean": -2.54, "tensor": [[-2.44, 0, -0.34], [0, -2.6, 0], [-0.3, 0, -2.58]]}]}, "ground_state": {"method": "r²SCAN+rVV10", "program": "dft", "energy_above_hull_meV_per_atom": 8, "magnetic_order": "none"}, "notes_on_the_results": {"notes": ["The crystal has no gap in r²SCAN+rVV10, and a separate run found one of 0.18 eV in HSE06.", "Where the gap without exact exchange is narrow or closed, as it is here, HSE06's electronic permittivity can be far off.", "The remaining notes are on the crystal's structure and ground state.", "The ground state's bands, in r²SCAN+rVV10, touch or overlap only slightly, and that functional can close a real gap."]}, "run_times": {"this_property": ["HSE06 single point (9 atoms, 48 k-points): 16 s on 16 vCPUs (AMD EPYC).", "HSE06 DFPT permittivity and Born charges with their ground state (9 atoms, 48 k-points, 672-point k-mesh for the field's response in a reduced basis, 1,024-point k-mesh for the sum of the electric susceptibility, 12-point k-mesh for the exact exchange in that response): 28 min on 32 vCPUs (AMD EPYC).", "Together these used 15 vCPU-hours."]}}